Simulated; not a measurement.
{"formula": "Ni9PdAl2", "space_group": "P4/mmm", "property": "optical response and colour of a metal", "method": {"name": "r²SCAN", "program": "dft", "known_error": "In our tests on 21 metals, its reflectance near 633 nm missed the measured one by 4 percentage points in the median, but by 19 to 28 in copper, TiN and AuAl₂, and in an earlier test by 38 in VN."}, "notes": ["The spectrum is that of independent particles, without local fields or spin–orbit coupling. The free electrons' damping isn't calculated, but taken as 0.1 eV. The transitions between bands are smeared by 0.1 eV, and their lifetimes, which would smooth peaks and dips, are left out.", "A reflectance is a flat surface's at normal incidence, and the colour is that of its mirror reflection in daylight. They and ε are means over polarisations. The film is free-standing and has that mean ε, and the sunlight is AM1.5G. The sphere is far smaller than the wavelength, and a value for a range is a mean over photon energy.", "These are the figures of the magnetic order that is given, and can change much with that order. The plasma energy and colour can be far off if the moments are false.", "The lowest plasmon is taken as the first energy at which ε₁ rises through zero with an ε₂ under 2, or under 5 if that zero is sharp.", "The remaining notes are on the crystal's structure and ground state.", "r²SCAN can give a metal moments that are too large, or that the real one lacks, and can choose the wrong order."], "structure": {"cell": {"a": 3.559, "c": 10.64}, "sites": [["Ni", "1a", 0, 0, 0], ["Ni", "2e", 0, 0.5, 0.5], ["Ni", "2g", 0, 0, 0.3357], ["Ni", "4i", 0, 0.5, 0.1727], ["Pd", "1c", 0.5, 0.5, 0], ["Al", "2h", 0.5, 0.5, 0.3363]], "relaxed_in": "r²SCAN", "starting_structure": "a calculated one from the Materials Project"}, "values": {"unscreened_plasma_energy_of_free_electrons_eV": 4.42, "least_unscreened_plasma_energy_over_polarisations_eV": 3.94, "polarisation_of_plasmon_and_onset": "across c", "lowest_plasmon_eV": null, "interband_onset_eV": null, "reflectance_percent": {"450 nm": 62, "550 nm": 66, "633 nm": 66, "650 nm": 66}, "permittivity_at_633_nm": {"ε1": -11, "ε2": 22}, "interband_ε2": {"0.5 eV": 96, "0.75 eV": 71, "1 eV": 56, "1.25 eV": 37, "1.5 eV": 28, "2 eV": 21, "3 eV": 9.2, "5 eV": 6.6}, "plasmonic_quality_−ε1/ε2_at_633_nm": 0.5, "colour_CIELAB": {"L*": 85, "a*": -1, "b*": 3, "C*": 3}, "sunlight_absorbed_by_an_opaque_piece_percent": 31, "daylight_through_a_10_nm_film_percent": 22, "width_of_hyperbolic_range_eV": 0.0, "absorption_of_a_small_sphere_in_water_um2_per_um3": {"400 to 700 nm": 17, "700 to 1350 nm": 3.7}, "mean_interband_ε2_from_800_to_2500_nm": 54}, "ground_state": {"method": "r²SCAN", "program": "dft", "energy_above_hull_meV_per_atom": 64, "magnetic_order": "ferromagnetic"}, "notes_on_the_results": {"notes": ["The free electrons' plasma energy is 4.42 eV (4.6 across c and 3.9 along c). The plasmon is given for light polarised across c, where the crystal conducts best. That polarisation's ε₁ first rises through zero at 4.58 eV, but with an ε₂ of 6.1 that is too damped to count as a plasmon. That polarisation has no plasmon up to 24 eV.", "Up to 8 eV, the mean ε₂ of the transitions between bands has a local peak of 7.6 at 5.6 eV. For light polarised across c, the ε₂ of the transitions between bands is already over 1 at 0.3 eV, the lowest energy that is looked at, so no onset is given.", "The absorption of a small sphere of it in water has no strong, clear peak between 0.5 and 5 eV, but rises to 63 μm² per μm³ by 5 eV. The sphere's plasmon needs ε₁ near −3.5 and a small ε₂.", "From 4.58 eV to 5.52 eV, ε₁ is negative for one polarisation and positive for another. But to count as hyperbolic it has to be larger in size than ε₂ in both, and no such range is 0.05 eV wide. Within that stretch it comes nearest at 5.43 eV, where ε is 0.61 + 7.6i across c and −0.55 + 7.1i along c."]}, "run_times": {"this_property": ["r²SCAN single point with independent-particle optics (12 atoms, 726 k-points, 363-point k-mesh for the optics, 193 bands, k·p interpolation between the k-points, spin-polarised): 75 s on 16 vCPUs (AMD EPYC)."]}}